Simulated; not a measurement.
{"formula": "Sc3CuZn2", "space_group": "Cmmm", "property": "plasma frequency and Fermi velocity", "method": {"name": "r²SCAN", "program": "The DFT code and BoltzTraP2 26.3.1", "known_error": "In our tests on 28 metals, its plasma frequencies missed the measured ones by 13% in the median and were mostly too high, most of all in the magnets Fe and FeSn, at 1.7 and 2.6 times the measured."}, "notes": ["BoltzTraP2 interpolated the bands from 822 irreducible k-points. The sums over the Fermi surface are at 300 K, without spin–orbit coupling. The plasma frequency is Drude's, unscreened. All electrons are taken to have one mean free path λ, which isn't calculated. Correlations that make electrons heavier are left out."], "structure": {"cell": {"a": 4.675, "b": 13.994, "c": 3.296}, "sites": [["Sc", "2a", 0, 0, 0], ["Sc", "4i", 0, 0.3382, 0], ["Cu", "2c", 0.5, 0, 0.5], ["Zn", "4j", 0, 0.1704, 0.5]], "relaxed_in": "r²SCAN", "starting_structure": "a calculated one from the Alexandria database"}, "values": {"plasma_frequency_eV": 4.67, "rms_fermi_velocity_1e5_m_per_s": 4.56, "resistivity_times_mean_free_path_1e-16_ohm_m2": 10.6, "lowest_plasma_frequency_eV": 4.61, "highest_plasma_frequency_eV": 4.74, "resistivity_times_mean_free_path_along_best_axis_1e-16_ohm_m2": 10.4, "resistivity_times_mean_free_path_along_worst_axis_1e-16_ohm_m2": 10.8}, "ground_state": {"method": "r²SCAN", "program": "dft", "energy_above_hull_meV_per_atom": 5, "magnetic_order": "none"}, "notes_on_the_results": {"notes": ["The plasma frequency is 4.74 eV along c, 4.65 along b and 4.61 along a, with a root mean square of 4.67. On their own k-mesh, these sums have 0.72 states per eV and atom at the Fermi level.", "The resistivity times λ is 10.4 × 10⁻¹⁶ Ω m² along a, 10.6 along c and 10.8 along b, with a harmonic mean of 10.6."]}, "run_times": {"this_property": ["r²SCAN single point with band energies (6 atoms, 384 k-points, bands at 132 k-points): 13 s on 4 vCPUs (AMD EPYC).", "r²SCAN single point with band energies, 4 runs (6 atoms, 384 k-points): from 6 s (bands at 318 k-points) to 13 s (bands at 822 k-points) on 16 vCPUs (AMD EPYC), summing to 37 s.", "BoltzTraP2, band interpolation and Boltzmann transport, 3 runs (6 atoms): from 6 s (5 bands, 132 irreducible k-points) to 7 s (4 bands, 822 irreducible k-points) on 4 vCPUs (AMD EPYC), summing to 19 s.", "Together these used 12 vCPU-minutes."]}}